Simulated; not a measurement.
{"property": "capture of carriers at a defect's level", "host": "α-Al₂O₃", "formula": "Al2O3", "space_group": "R-3c", "defect": "Ge on a site of Al next to N on a site of O", "symbol": "Ge_Al–N_O", "level": "(+1/0)", "series": ["Capture at the levels of Ge_Al–N_O in α-Al₂O₃", "Capture at the (+1/0) level of Ge_Al in α-Al₂O₃, alone and with a neighbouring defect", "Capture at the (+1/0) level of N_O in α-Al₂O₃, alone and with a neighbouring defect"], "method": "Every value is calculated by DFT, and not measured, in our plane-wave PAW DFT code. Each is under its method's name: the screened hybrid HSE06; DD-r²SCAN, which is r²SCAN with a share of 1/ε∞ = 0.322 of unscreened exact exchange; the middle-range hybrid HISS; or plain r²SCAN, whose gap is too narrow. The cell has 190 sites, on r²SCAN's lattice, with one mean-value k-point and smooth cutoffs centred on 510 eV (HSE06 and HISS) and 540 eV (DD-r²SCAN and r²SCAN). Each charge's start came from a search of many sites, shapes and spins in r²SCAN and HSE06, on an earlier build. HSE06 relaxed those starts. To find two states that a downhill path joins, one charge's structure is then given the other charge and relaxed. Each method relaxed both states at those spins, and followed each along the line through the minima, with closed shells kept unpolarised. Lower electronic states were searched for at both minima's structures, and not at the other points. The points take a looser SCF tolerance than the default, which moved a test's energy by under 0.2 meV. Where the carrier leaves its orbital on the defect, the difference of the two curves is extended as a straight line. Levels have Kumagai and Oba's correction (Phys. Rev. B 89, 195205), and count from that method's own band edges. The ions beyond the cell are added, as a second vibration that a point charge displaces, to the relaxation energies, Huang–Rhys factors, light, barriers and cross-sections. Cross-sections follow Alkauskas, Yan and Van de Walle (Phys. Rev. B 90, 075202), on each method's anharmonic curves. All take HSE06's electron–phonon coupling with the bands within 26 meV of the edge, uncorrected for the cell's charge, and a point charge's Sommerfeld factor at HSE06's harmonic mean mass. That analysis is by our own code. There is no spin–orbit coupling, dispersion term, vibrational entropy or narrowing of the gap by vibrations.", "lab_check": {"result": "This kind missed most of the marks that were set before it was compared with measurements. Only its levels passed. The figures are HSE06's, mostly for Si, Ge and GaN, and no gate oxide or silicon nitride was checked.", "levels": "Passed in HSE06 and DD-r²SCAN, and missed in the other two. 55 of 57 were found, and missed by 0.13 eV on average (10% of the gap), and by up to 0.67. DD-r²SCAN's missed by 0.13, HISS's by 0.18 and r²SCAN's by 0.28. Differences within a host missed by 0.14 eV, which is 90% of their mean size, though those over 0.2 eV had the right sign in 93% of pairs. The only three in oxides (Ga₂O₃ and ZnO) were all about 0.4 eV too shallow (34 to 71% of their depth). HSE06's gaps of GaN and AlN are 8% too narrow, and the other hybrids' 5 to 16% too wide. Oxides' gaps may be further off.", "relaxation_energies": "Missed. 20 were too large by 0.17 eV on average (53% of the measured mean), as an offset and not a factor, and the other hybrids' were larger still. In GaN about 0.07 eV of that comes from how the measured ones are defined. Changes within a host were good to 28%, and those over 0.1 eV had the right sign in 96% of pairs. Ten phonon energies were 37% too low, largely as they leave out the ions beyond the cell.", "light": "Missed. All 16 energies were too low, by 0.45 eV on average (17%; DD-r²SCAN's missed by 12% and HISS's by 11%) and by up to 1.3 in ZnO, though changes over 0.2 eV within a host all had the right sign. Ten widths in GaN were within 11% on average, but their order was unreliable.", "cross_sections": "Missed badly. 30 of 44 got a value. The 16 that release under three times their relaxation energy were off by a median factor of 10, and by up to 10⁵. The other 14 were off by a median factor of about 6,000, and by up to 10¹⁰ or more, nearly all too low, as were all 7 at attractive centres.", "barriers": "Missed. The cross-sections' own had a value for only 11, which missed by 0.02 eV on average, or as much as their size. Of the 16 classical barriers on the curves, 8 were under 0.1 eV, and the rest were 0.12 to 2.3 eV. So a high barrier or a small cross-section here doesn't show that the real capture is slow."}, "known_error": "A random sample, of 69 levels of 25 defects, was repeated in HSE06 in a cell about twice as large, at one k-point. In gaps over 2 eV the levels moved by 0.3% of the gap on average, the relaxation energies by 1.5% of their mean and the barriers by 5% of theirs. In narrower gaps those were 1.3%, 7% and 27%, the last mostly in a few cases. Cross-sections typically moved under twofold, but at worst by over 10⁵ (in Ge). By the later, fuller set of those repeats, about one in nine distances between the minima, and one in seven Huang–Rhys factors, moved by 10% or more. Searching 26 crossings in all coordinates changed their barriers by about 20% of their mean, and lowered 5 by over 0.1 eV. In a small cell, VASP's HSE06 repeated 172 sums of the two relaxation energies to 0.3% of their mean in the wider gaps, and to 0.5% in the narrower. In one more it ended in another electronic state, and was 55% higher. A barrier that rests on an extended curve is rough. Searching 61 defects again, with three times the random moves, found a lower state at 7 of their 183 stable charges (4%).", "definitions": "Q is the mass-weighted distance along the straight line from the higher charge's minimum (x = 0) to the lower's (x = 1). A charge's relaxation energy is its energy at the other's structure above its own minimum. Its phonon energy is from the cell's curvature along Q about that minimum, and its Huang–Rhys factor counts the phonons in its relaxation. A barrier on the curves is the least classical energy at which the two states meet, with the carrier at its band's edge. Tunnelling or a crossing off the line can make a real activation energy far lower, and a repulsive centre's field adds to it. Marcus's is (released − λ)²/4λ, for the mean relaxation energy λ, where the two are within twofold. A capture is inverted if it releases more than the final charge's relaxation energy. Light's energies are vertical ones, between the level and that band's edge. They're given where they lie in the gap and both charges keep the carrier on the defect, and don't show that it glows. A width is at half height, for a Gaussian. It takes one vibration along the line for all those in the cell, and so is narrower than they would give wherever soft and stiff ones both take part. A cross-section is for direct capture by many phonons alone, into one final structure, and is the coefficient over √(3kT/m), with the density-of-states mass. It leaves out capture through excited or hydrogen-like states, other vibrations, Auger capture and light, so a real one can be far larger. The carrier is taken to be in its band, though many oxides trap holes by themselves. A host's atom between the sites, with an empty site beside it, has sometimes just swung aside by about 1 Å, with its bonds whole. A small v is a vacancy.", "band_gap_eV": {"HSE06": 8.11, "DD-r²SCAN": 10.15, "HISS": 9.45, "r²SCAN": 7.15}, "level_above_valence_band_eV": {"HSE06": 1.97, "DD-r²SCAN": 3.15, "HISS": 2.64, "r²SCAN": 1.26}, "distance_between_the_minima_u½Å": {"HSE06": 1.71, "DD-r²SCAN": 1.78, "HISS": 1.78, "r²SCAN": 1.65}, "longest_move_of_an_atom_Å": {"HSE06": 0.13, "DD-r²SCAN": 0.14, "HISS": 0.14, "r²SCAN": 0.13}, "part_of_each_relaxation_energy_from_ions_beyond_the_cell_eV": 0.39, "states": [{"charge": 1, "net_spin_μB": 1, "structure_in_HSE06": "One Ge lies on a 6-fold site of Al, with 1 N at 1.85 Å and 5 O at 1.85 to 1.99 Å. One N lies on a 4-fold site of O, with 1 Ge at 1.85 Å and 3 Al at 1.92 to 2.10 Å. Those two atoms are 1.85 Å apart.", "relaxation_energy_eV": {"HSE06": 1.43, "DD-r²SCAN": 1.57, "HISS": 1.58, "r²SCAN": 1.28}, "phonon_energy_meV": {"HSE06": 54, "DD-r²SCAN": 55, "HISS": 55, "r²SCAN": 53}, "Huang_Rhys_factor": {"HSE06": 23.0, "DD-r²SCAN": 25.0, "HISS": 25.0, "r²SCAN": 20.0}}, {"charge": 0, "net_spin_μB": 0, "structure_in_HSE06": "One Ge lies on a 6-fold site of Al, with 1 N at 1.79 Å and 5 O at 1.87 to 2.03 Å. One N lies on a 4-fold site of O, with 1 Ge at 1.79 Å and 3 Al at 1.85 to 1.93 Å. Those two atoms are 1.79 Å apart.", "relaxation_energy_eV": {"HSE06": 1.51, "DD-r²SCAN": 1.61, "HISS": 1.62, "r²SCAN": 1.44}, "phonon_energy_meV": {"HSE06": 58, "DD-r²SCAN": 58, "HISS": 58, "r²SCAN": 58}, "Huang_Rhys_factor": {"HSE06": 23.0, "DD-r²SCAN": 24.0, "HISS": 25.0, "r²SCAN": 22.0}}], "electron_capture": {"reaction": "Ge_Al–N_O(+1) + e⁻ → Ge_Al–N_O(0)", "centre": "attractive", "energy_released_eV": {"HSE06": 6.15, "DD-r²SCAN": 7.0, "HISS": 6.81, "r²SCAN": 5.89}, "barrier_on_the_curves_eV": {"HSE06": "over 2.5", "DD-r²SCAN": "over 2.5", "HISS": "over 2.5", "r²SCAN": "over 2.5"}, "Marcus's_barrier_eV": {"HSE06": "over 2.5", "DD-r²SCAN": "over 2.5", "HISS": "over 2.5", "r²SCAN": "over 2.5"}, "emitted_light_eV": {"HSE06": 4.64, "DD-r²SCAN": 5.39, "HISS": 5.19, "r²SCAN": 4.45}, "its_width_at_0_K_eV": {"HSE06": 0.76, "DD-r²SCAN": 0.78, "HISS": 0.78, "r²SCAN": 0.75}, "absorbed_light_that_frees_the_carrier_eV": {"HSE06": 7.57, "DD-r²SCAN": 8.57, "HISS": 8.39}, "doubts_on_the_cross_section": "In HSE06 the capture releases over three times its relaxation energy, where one vibration gives far too little, and other routes usually take over. An attractive centre often captures much faster through its hydrogen-like states.", "direct_multiphonon_cross_section_at_300_K_cm²": {"HSE06": "under 1e-24", "DD-r²SCAN": "under 1e-24", "HISS": "under 1e-24", "r²SCAN": "under 1e-24"}, "in_HSE06": {"coupling_eV_per_u½Å": 0.0069, "coupling_taken_at": "Ge_Al–N_O(0)", "Sommerfeld_factor_at_300_K": 10.0}}, "hole_capture": {"reaction": "Ge_Al–N_O(0) + h⁺ → Ge_Al–N_O(+1)", "centre": "neutral", "energy_released_eV": {"HSE06": 1.97, "DD-r²SCAN": 3.15, "HISS": 2.64, "r²SCAN": 1.26}, "barrier_on_the_curves_eV": {"HSE06": 0.06, "r²SCAN": 0.0}, "Marcus's_barrier_eV": {"HSE06": 0.04, "DD-r²SCAN": 0.38, "HISS": 0.17, "r²SCAN": 0.0}, "emitted_light_eV": {"HSE06": 0.54, "DD-r²SCAN": 1.58, "HISS": 1.06}, "its_width_at_0_K_eV": {"DD-r²SCAN": 0.77, "HISS": 0.77}, "absorbed_light_that_frees_the_carrier_eV": {"HSE06": 3.48, "DD-r²SCAN": 4.76, "HISS": 4.26, "r²SCAN": 2.7}, "doubts_on_the_cross_section": "With the coupling at Ge_Al–N_O(0) instead, HSE06 gives 7.3e-17 cm².", "direct_multiphonon_cross_section_at_300_K_cm²": {"HSE06": 1.1e-18, "DD-r²SCAN": 1.5e-21, "HISS": 9.4e-20, "r²SCAN": 3.7e-18}, "its_range_among_the_hybrids_in_decades": 2.9, "in_HSE06": {"coupling_eV_per_u½Å": 0.0007, "coupling_taken_at": "Ge_Al–N_O(+1)", "Sommerfeld_factor_at_300_K": 1.0, "coefficient_at_300_K_cm³_per_s": 9.1e-12, "cross_section_cm²": {"150 K": 1.4e-18, "450 K": 1.1e-18}, "its_activation_energy_near_300_K_eV": -0.01}}, "agreement_between_methods": {"the_level_lies": {"in the gap's lower half": "HSE06, DD-r²SCAN, HISS and r²SCAN"}, "the_lower_barrier_on_the_curves_is": {"the hole's": "HSE06, DD-r²SCAN, HISS and r²SCAN"}, "the_electron's_capture_is": {"inverted": "HSE06, DD-r²SCAN, HISS and r²SCAN"}, "the_hole's_capture_is": {"inverted": "HSE06, DD-r²SCAN and HISS", "not inverted": "r²SCAN"}, "range_of_λ_among_the_hybrids_as_percent_of_its_mean": 9}, "atoms_in_HSE06": {"orbital_that_takes_the_carrier": "By Löwdin's projections at x = 0.5 and one k-point, which can make like atoms differ, it has 71% on N1 (mostly p), and 1% on the half of the atoms that is furthest from the defect.", "bonds_and_near_distances_that_change_most_Å_from_+1_to_0": ["Al3–N1 2.102 → 1.935", "Al2–N1 2.049 → 1.931", "O3–Ge1 1.927 → 2.033", "O7–Al5 2.047 → 1.943", "O6–Al4 2.027 → 1.934", "O8–Al1 1.905 → 1.982"], "columns": "atom | place at x = 0, in Å from the defect's middle | move to x = 1, in Å | moments at x = 0 and 1, in μB | Bader charges likewise", "nearest_atoms": ["Ge1 | -0.83 0.03 -0.42 | 0.09 -0.02 0.09 | 0.03 0.00 | 2.52 2.47", "N1 | 0.83 -0.03 0.42 | 0.05 -0.07 0.01 | 0.70 0.00 | -1.51 -2.12", "O1 | -1.56 1.51 0.42 | 0.01 0.00 0.01 | 0.00 0.00 | -1.58 -1.59", "O2 | -1.71 -1.36 0.42 | -0.02 -0.02 0.01 | 0.01 0.00 | -1.57 -1.59", "Al1 | 1.60 1.46 1.34 | -0.01 -0.07 -0.07 | 0.02 0.00 | 2.58 2.57", "O3 | -2.25 0.00 -1.71 | 0.01 0.01 0.02 | 0.00 0.00 | -1.61 -1.62", "O4 | -0.09 1.29 -1.73 | 0.01 0.00 -0.01 | 0.02 0.00 | -1.61 -1.63", "O5 | -0.07 -1.25 -1.74 | 0.00 -0.01 -0.01 | 0.00 0.00 | -1.63 -1.64", "Al2 | 1.60 -1.42 -0.87 | 0.00 0.08 0.02 | 0.03 0.00 | 2.58 2.58", "Al3 | 1.66 -1.38 1.80 | -0.09 0.05 -0.04 | 0.03 0.00 | 2.58 2.58", "O6 | 2.47 0.01 -1.68 | 0.06 0.00 -0.07 | 0.04 0.00 | -1.70 -1.73", "O7 | -0.04 -1.44 2.56 | -0.04 -0.05 0.07 | 0.04 0.00 | -1.70 -1.73", "O8 | 2.32 2.66 2.63 | -0.01 -0.01 -0.02 | 0.00 0.00 | -1.73 -1.72", "Al4 | 3.97 0.01 -3.04 | -0.01 0.01 -0.01 | 0.00 0.00 | 2.59 2.59", "Al5 | -0.79 -2.74 3.95 | 0.00 0.01 0.00 | 0.00 0.00 | 2.59 2.59"]}, "curves_in_HSE06": {"columns": "x | Q in u½Å | the cell's energy in eV above its own minimum, of Ge_Al–N_O(+1) | of Ge_Al–N_O(0). Brackets mark a point that the curve leaves out, as one charge's electrons are changing their state there or before it, and a dash one that wasn't obtained.", "points": ["-1.60 | -2.74 | 2.599 | 7.027", "-1.17 | -2.01 | 1.399 | 4.983", "-0.77 | -1.31 | 0.598 | 3.347", "-0.37 | -0.63 | 0.139 | 2.045", "0.00 | 0.00 | 0.000 | 1.112", "0.25 | 0.43 | 0.064 | 0.633", "0.50 | 0.85 | 0.258 | 0.285", "0.75 | 1.28 | 0.581 | 0.072", "1.00 | 1.71 | 1.031 | 0.000", "1.35 | 2.30 | 1.844 | 0.146", "1.71 | 2.91 | (2.656) | 0.610", "2.06 | 3.52 | – | 1.410", "2.42 | 4.14 | – | 2.612"]}, "host_crystal": {"primitive_cell_Å": ["-4.7596 0.0000 0.0000", "2.3798 -4.1219 0.0000", "-2.3798 1.3740 4.3321"], "supercell_matrix": [[-2, -3, -1], [0, 2, -1], [3, 0, -1]], "nearest_image_Å": 12.7, "means_over_directions_in_r²SCAN": {"optical_permittivity": 3.1, "static_permittivity": 10.1, "mean_longitudinal_optical_phonon_meV": 108}, "masses_of_one_band_and_valley_in_HSE06": {"electron": {"density_of_states": 0.38, "harmonic_mean": 0.38}, "hole": {"density_of_states": 2.1, "harmonic_mean": 0.9}}}, "run_times": ["HSE06 relaxation and search for lower electronic states in our DFT code, 3 runs (190 atoms): 18 to 28 s each on one H100.", "HSE06 in our DFT code: both charges' relaxations, the points of both curves, and the searches for lower electronic states (190 atoms): 179 s on one H100.", "HSE06 relaxation of the perfect supercell, and band edges in the primitive cell, in our DFT code (190 atoms): 22 s on one H200.", "HSE06 electron–phonon couplings with the band edges in our DFT code (190 atoms): 103 s on one H100.", "DD-r²SCAN in our DFT code: both charges' relaxations, the points of both curves, and the searches for lower electronic states (190 atoms): 203 s on one H100.", "DD-r²SCAN relaxation of the perfect supercell, and band edges in the primitive cell, in our DFT code (190 atoms): 14 s on one H200.", "HISS in our DFT code: both charges' relaxations, the points of both curves, and the searches for lower electronic states (190 atoms): 196 s on one H100.", "HISS relaxation of the perfect supercell, and band edges in the primitive cell, in our DFT code (190 atoms): 28 s on one H200.", "r²SCAN in our DFT code: both charges' relaxations, the points of both curves, and the searches for lower electronic states (190 atoms): 657 s on 32 vCPUs (AMD EPYC 9755).", "r²SCAN relaxation of the perfect supercell, and band edges in the primitive cell, in our DFT code (190 atoms): 12 s on 32 vCPUs (AMD EPYC)."]}